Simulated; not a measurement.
{"formula": "Au2(Se2O5)(SeO3)2", "space_group": "C2/c", "property": "electric field gradients and quadrupole couplings", "method": {"name": "r²SCAN", "program": "dft", "known_error": "These runs use's own PAW data, which differ from the ground state's."}, "notes": ["The gradients are for atoms at rest. Vzz is the tensor's principal value of largest size. A coupling is the size of eQVzz/h, for the isotope's tabulated quadrupole moment Q (Stone, IAEA, INDC(NDS)-0833, 2021). A site's number counts its element's sites in the structure's order.", "Spin–orbit coupling is left out, which can move the gradients at and beside Au. In our tests it moved some heavy elements' by next to nothing, and Bi's in Bi₂Se₃ by over half.", "The remaining notes are on the crystal's structure and ground state.", "In our tests on compounds of Rh, Ir, Pd, Pt or Au with oxygen or a halogen, the gap in r²SCAN was typically 30 to 50% narrower than HSE06's, which may itself be too wide."], "caution": "Some of these results are doubtful; see the notes after them.", "values": {"sites": {"Au1": {"Vzz_1e21_V_per_m2": 6.05, "asymmetry": 0.93, "Vzz_axis": "at 80° to its shortest bond (to O)", "isotope": "197Au", "quadrupole_coupling_size_MHz": 80.0, "highest_NQR_line_MHz": 45.4}, "Au2": {"Vzz_1e21_V_per_m2": -4.46, "asymmetry": 0.87, "Vzz_axis": "at 18° to its shortest bond (to O)", "isotope": "197Au", "quadrupole_coupling_size_MHz": 59.0, "highest_NQR_line_MHz": 33.0}, "Se1": {"Vzz_1e21_V_per_m2": -40.3, "asymmetry": 0.35}, "Se2": {"Vzz_1e21_V_per_m2": -34.1, "asymmetry": 0.11}, "O1": {"Vzz_1e21_V_per_m2": -13.8, "asymmetry": 0.92, "isotope": "17O", "quadrupole_coupling_size_MHz": 8.51, "highest_NQR_line_MHz": 2.28}, "O2": {"Vzz_1e21_V_per_m2": 13.9, "asymmetry": 0.93, "isotope": "17O", "quadrupole_coupling_size_MHz": 8.61, "highest_NQR_line_MHz": 2.3}, "O3": {"Vzz_1e21_V_per_m2": 15.0, "asymmetry": 0.95, "isotope": "17O", "quadrupole_coupling_size_MHz": 9.28, "highest_NQR_line_MHz": 2.48}, "O4": {"Vzz_1e21_V_per_m2": 13.6, "asymmetry": 0.23, "isotope": "17O", "quadrupole_coupling_size_MHz": 8.44, "highest_NQR_line_MHz": 2.51}, "O5": {"Vzz_1e21_V_per_m2": -14.4, "asymmetry": 0.95, "isotope": "17O", "quadrupole_coupling_size_MHz": 8.91, "highest_NQR_line_MHz": 2.38}, "O6": {"Vzz_1e21_V_per_m2": 14.6, "asymmetry": 0.87, "isotope": "17O", "quadrupole_coupling_size_MHz": 9.06, "highest_NQR_line_MHz": 2.45}}}, "structure": {"cell": {"a": 20.503, "b": 4.189, "c": 13.412, "beta": 115.25}, "sites": [["Au", "4a", 0, 0, 0], ["Au", "4c", 0.25, 0.25, 0], ["Se", "8f", 0.0757, 0.2509, 0.2486], ["Se", "8f", 0.1675, 0.2377, 0.5877], ["O", "4e", 0, 0.0173, 0.25], ["O", "8f", 0.0342, 0.3575, 0.1096], ["O", "8f", 0.0966, 0.0102, 0.499], ["O", "8f", 0.1285, 0.0451, 0.7537], ["O", "8f", 0.1772, 0.4122, 0.4777], ["O", "8f", 0.2337, 0.0501, 0.1243]], "relaxed_in": "r²SCAN", "starting_structure": "a measured one from the Crystallography Open Database"}, "ground_state": {"method": "r²SCAN", "program": "dft", "energy_above_hull_meV_per_atom": 0, "magnetic_order": "none"}, "notes_on_the_results": {"notes": ["By Löwdin's projections in the DFT code, Au1's d orbitals hold 8.98 electrons, and dxy + dx²−y² − (dxz + dyz)/2 − dz² is −0.64, with z along the axis of Vzz; Au2's d orbitals hold 8.99 electrons, and dxy + dx²−y² − (dxz + dyz)/2 − dz² is +0.28, with z along the axis of Vzz. These counts move charge from anions to cations, so they compare only between sites with like neighbours, and to about 0.03 electron. A positive imbalance makes Vzz more positive, but uneven p orbitals, which aren't counted, often outweigh it.", "The gradient at Au1 and Au2 is less sure than the known error says. Those of linear gold(I) were 11 to 38% too small, and those of square-planar gold(III) up to 1.9 mm/s off, most of all where the measured one is near zero.", "Where the asymmetry is near 1, Vzz's sign and axis say little."]}, "run_times": {"this_property": ["r²SCAN single point with electric field gradients (34 atoms, 81 k-points): 2.1 min on 4 vCPUs (Intel Xeon).", "r²SCAN single point (34 atoms, 81 k-points): 20 s on 16 vCPUs (AMD EPYC).", "Together these used 14 vCPU-minutes."]}}